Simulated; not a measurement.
{"formula": "La2Pt3ZnGe4", "space_group": "P-4m2", "property": "optical response and colour of a metal", "method": {"name": "r²SCAN", "program": "dft", "known_error": "In our tests on 21 metals, its reflectance near 633 nm missed the measured one by 4 percentage points in the median, but by 19 to 28 in copper, TiN and AuAl₂, and in an earlier test by 38 in VN."}, "notes": ["The spectrum is that of independent particles, without local fields or spin–orbit coupling. The free electrons' damping isn't calculated, but taken as 0.1 eV. The transitions between bands are smeared by 0.1 eV, and their lifetimes, which would smooth peaks and dips, are left out.", "A reflectance is a flat surface's at normal incidence, and the colour is that of its mirror reflection in daylight. They and ε are means over polarisations. The film is free-standing and has that mean ε, and the sunlight is AM1.5G. The sphere is far smaller than the wavelength, and a value for a range is a mean over photon energy. The dip is the lowest clear local minimum from 390 to 750 nm, and its place is only rough.", "r²SCAN misplaces the f levels of La, so the transitions from or to them are unreliable.", "The lowest plasmon is taken as the first energy at which ε₁ rises through zero with an ε₂ under 2, or under 5 if that zero is sharp. The strongest peak of energy loss can lie far higher. Over 8 eV ε₁ often grazes zero, so the plasmon can be many eV wide, and another zero could have counted. Its energy hasn't been tested against measurement."], "values": {"unscreened_plasma_energy_of_free_electrons_eV": 4.59, "least_unscreened_plasma_energy_over_polarisations_eV": 2.95, "polarisation_of_plasmon_and_onset": "across c", "lowest_plasmon_eV": 14.82, "interband_onset_eV": null, "reflectance_percent": {"450 nm": 46, "550 nm": 47, "633 nm": 42, "650 nm": 43}, "permittivity_at_633_nm": {"ε1": 2.2, "ε2": 12}, "dip_in_reflectance": {"wavelength_nm": 620, "reflectance_percent": 41}, "interband_ε2": {"0.5 eV": 51, "0.75 eV": 29, "1 eV": 22, "1.25 eV": 18, "1.5 eV": 17, "2 eV": 12, "3 eV": 12, "5 eV": 7.6}, "colour_CIELAB": {"L*": 73, "a*": -3, "b*": -1, "C*": 3}, "sunlight_absorbed_by_an_opaque_piece_percent": 44, "daylight_through_a_10_nm_film_percent": 30, "width_of_hyperbolic_range_eV": 0.0, "absorption_of_a_small_sphere_in_water_um2_per_um3": {"400 to 700 nm": 17, "700 to 1350 nm": 7.6}, "mean_interband_ε2_from_800_to_2500_nm": 25}, "structure": {"cell": {"a": 4.364, "c": 10.231}, "sites": [["La", "2g", 0, 0.5, 0.2517], ["Pt", "1a", 0, 0, 0], ["Pt", "2g", 0, 0.5, 0.6215], ["Zn", "1b", 0.5, 0.5, 0], ["Ge", "1c", 0.5, 0.5, 0.5], ["Ge", "1d", 0, 0, 0.5], ["Ge", "2g", 0, 0.5, 0.8656]], "relaxed_in": "r²SCAN", "starting_structure": "a calculated one from the Alexandria database"}, "ground_state": {"method": "r²SCAN", "program": "dft", "energy_above_hull_meV_per_atom": 0, "magnetic_order": "none"}, "notes_on_the_results": {"notes": ["The free electrons' plasma energy is 4.59 eV (5.2 across c and 3.0 along c). The plasmon is given for light polarised across c, where the crystal conducts best. That polarisation's ε₁ first rises through zero at 1.89 eV, but with an ε₂ of 11 that is too damped to count as a plasmon. The lowest zero that is sharp, or has little loss, is the plasmon at 14.82 eV.", "Up to 8 eV, the mean ε₂ of the transitions between bands has a local peak of 15 at 2.3 eV. For light polarised across c, the ε₂ of the transitions between bands is already over 1 at 0.3 eV, the lowest energy that is looked at, so no onset is given. A clear window, in which it stays under 1 just above the plasmon, is looked for only where the plasmon lies under 5 eV.", "Between 0.5 and 5 eV, a small sphere of it in water absorbs with its most prominent peak at 1.88 eV, where its cross-section for each volume is 16 μm² per μm³ and ε is −0.21 + 11i for the polarisation that absorbs most. By 5 eV that cross-section has risen further, to 56. The sphere's plasmon needs ε₁ near −3.5 and a small ε₂.", "From 5.24 eV to 6.23 eV, ε₁ is negative for one polarisation and positive for another, and that is the widest of several such stretches. But to count as hyperbolic it has to be larger in size than ε₂ in both, and no such range is 0.05 eV wide. Within that stretch it comes nearest at 5.48 eV, where ε is 0.83 + 7.6i across c and −0.92 + 8.2i along c."]}, "run_times": {"this_property": ["r²SCAN single point with independent-particle optics (10 atoms, 294 k-points, 147-point k-mesh for the optics, 170 bands, k·p interpolation between the k-points): 2.0 min on 4 vCPUs (AMD EPYC)."]}}